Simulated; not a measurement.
{"step": "CH3CHCH2* → CH3CCH2* + H*", "face": "δ-Ni₂Si(100)", "about": "Part of a network of reactions for the thermal atomic layer deposition of Ni2Si on itself. The slab was cut from the crystal at rev-vdW-DF2's lattice (a = 5.016, b = 3.715, c = 7.040 Å), and is 6.9 Å thick, with its lowest 44% of atoms held and Ni outermost. In rev-vdW-DF2 it had the lowest surface energy, by only 1 to 3%, of 57 endings of 9 low-index faces that aren't polar, each in its smallest cell, at chemical potentials midway between those of the film's equilibria with its two neighbouring solids. In rev-vdW-DF2's tests of this slab with Cl, CO and an adatom, a finer k-mesh than the energies' moved an energy of adsorption by up to 0.007 eV (0.5%), a wider cell (where the site was the same) by 0.009 eV (0.7%), and more held layers by 0.07 eV (5.0%), where the percentages are of those energies' mean size. The film is taken to be this form of the crystal, though it may grow in another, or be amorphous.", "method": "Plane-wave PAW DFT in our DFT code. rev-vdW-DF2 made the structures and vibrations, from starts that learned potentials proposed, and r²SCAN+rVV10, optB88-vdW and RPBE are single points on those structures. optB88-vdW is close kin to rev-vdW-DF2, so their agreement shows little, and RPBE has no dispersion, so it binds large fragments too weakly. A star marks what is adsorbed. Each fragment is alone in its cell on a clean face, where a film that grows is crowded and rough. Energies are electronic, with no zero-point energy unless they say so. The slab is Ni48Si24, with its lowest 32 atoms held, in a cell of 1.05 nm² by 22.5 Å, with a dipole correction. Its k-mesh is 2×2 shifted for structures and 3×3 for energies, which are extrapolated from a Gaussian smearing of 0.2 eV. Each energy had a search for lower electronic states. rev-vdW-DF2's also tested for a magnet, and the other methods have spin only where it found one. Wavenumbers are with the slab held still, so by the reduced mass the stretch of a bond to one of its atoms is too low, by up to about half where that atom is much the lighter. Reactants and products are each at their lowest found, and apart, from runs that aren't among those timed here. Free molecules and solids were relaxed in rev-vdW-DF2 too, in cells and meshes of their own, and each method has one cutoff for them and the slab. Atoms count as bonded within 1.22 times the sum of their covalent radii plus 0.1 Å, and hollows of different stacking aren't told apart.", "search": "The learned potential PET-MAD began 18 scans and 40 guesses with the bonds half made, and refined the lowest, which it also tried at 24 other places. Another learned potential climbed from 32 copies of the lowest tops. DFT tried 3 of the lowest paths, and a lower one may exist. Moves between sites and conformers are taken to be faster than the step. One calculator jumped between all these structures, which is the likely cause of any warning on its trajectory's energy.", "known_errors": ["Against 15 barriers of small molecules on Ru, Rh, Ir and NiAl, derived from measurements (three are those of functionals that match molecular beams, one of them RPBE), the mean absolute error was 0.41 eV (46% of the mean size) in rev-vdW-DF2, 0.50 (55%) in r²SCAN+rVV10, 0.35 (39%) in optB88-vdW and 0.16 (18%) in RPBE. On average rev-vdW-DF2 put the 7 from the gas 0.56 eV (77%) too low, the 5 splittings on the surface 0.29 eV (31%) too low and the 3 recombinations 0.28 eV (22%) too high. In rev-vdW-DF2, 29 differences between them of over 0.2 eV (0.87 on average) were 58% off, and 86% had the right sign. So rev-vdW-DF2 missed our pass mark (0.2 eV and 25%, with differences under 50% off and 85% right in sign). RPBE met it. Trends between faces are barely tested. No measured case had a halogen, a precursor or a large ligand, or was on Mo or a silicide.", "A random 162 steps were searched again on PET-MAD alone, about three times as hard and from another seed. In rev-vdW-DF2 its top was over 0.1 eV lower (about 14% of a typical barrier) in 24, and that much higher in 11. Only 10 of the lower ones were converged saddles that lead to the products, and those were at most 0.5 eV lower.", "As a test of the program alone, VASP made r²SCAN+rVV10 single points on the same structures for 1099 steps of smaller fragments without spin. Its barriers differed from our DFT code's by a mean 0.004 eV (0.6% of their mean size), and by at most 0.03."], "outcome": "The top is a saddle that was converged on DFT's forces, with a negative curvature along its mode. DFT relaxations from its two sides gave the structures before and after it. Those could stop at 0.05 eV/Å, so either may be a shelf and no true minimum.", "top_above_the_reactants_eV": {"rev-vdW-DF2": 0.99, "r²SCAN+rVV10": 0.95, "optB88-vdW": 1.07, "RPBE": 1.21, "range": "0.26 eV, 25% of their mean size (0.12 eV without RPBE)"}, "top_above_the_free_molecule_eV": {"rev-vdW-DF2": -0.39, "r²SCAN+rVV10": -0.6, "optB88-vdW": -0.3, "RPBE": 0.59, "range": "1.19 eV, 253% of their mean size (0.30 eV without RPBE)", "signs": "differ, but only by RPBE's"}, "reaction_energy_eV": {"rev-vdW-DF2": 0.6, "r²SCAN+rVV10": 0.56, "optB88-vdW": 0.66, "RPBE": 0.75, "range": "0.19 eV, 30% of their mean size (0.10 eV without RPBE)", "signs": "agree"}, "rates": {"about": "By transition-state theory, at kT/h over the highest in free energy of the top and the two sides, with no tunnelling, diffusion or count of equivalent paths. Where two fragments meet, a constant is per site, and is to be multiplied by both coverages. The adsorbate's atoms vibrate harmonically on a rigid slab, with imaginary modes and those under 50 cm⁻¹ raised to that, which understates the entropy of what is loosely bound.", "°C": [200, 300, 400], "forward": {"rev-vdW-DF2_zero_point_change_to_the_top_eV": -0.17, "rev-vdW-DF2_prefactor_over_the_top_at_300_°C_per_s": "2.0e+12", "log10_rate_constant_per_s": {"rev-vdW-DF2": [3.6, 5.1, 6.3], "r²SCAN+rVV10": [3.9, 5.4, 6.5], "optB88-vdW": [2.6, 4.4, 5.6], "RPBE": [1.2, 3.2, 4.6], "range": [2.7, 2.2, 1.9], "range_without_RPBE": [1.3, 1.0, 0.9]}}, "backward": {"rev-vdW-DF2_zero_point_change_to_the_top_eV": -0.02, "rev-vdW-DF2_prefactor_over_the_top_at_300_°C_per_s": "8.2e+12", "log10_rate_constant_per_s": {"rev-vdW-DF2": [9.0, 9.7, 10.2], "r²SCAN+rVV10": [8.9, 9.6, 10.2], "optB88-vdW": [8.7, 9.5, 10.1], "RPBE": [8.2, 9.1, 9.7], "range": [0.8, 0.6, 0.5], "range_without_RPBE": [0.3, 0.2, 0.1]}}, "from_the_gas": {"about": "Of an ideal gas that is trapped at every collision, and then either leaves or takes this step, on 15 sites a nm².", "collisions_per_site_and_s_at_10_Pa": [12000.0, 11000.0, 10000.0], "log10_chance_per_collision": {"rev-vdW-DF2": [-0.1, -0.4, -0.8], "r²SCAN+rVV10": [0.0, 0.0, -0.1], "optB88-vdW": [-0.6, -1.1, -1.5], "RPBE": [-10.0, -8.9, -8.2], "range": [10.0, 8.9, 8.1], "range_without_RPBE": [0.6, 1.1, 1.4]}}}, "in_rev-vdW-DF2": {"apart": {"CH3CHCH2*": "C to 1 Ni (×2)", "CH3CCH2*": "C to 1 Ni; C to 1 Ni and 1 Si", "H*": "H to 2 Ni"}, "along_the_path": {"before": {"eV_against_the_top_on_the_structures_mesh": -0.98, "parting_C4–H5_Å": 1.1, "bonded": "C to 1 Ni (×2)"}, "top": {"eV_against_the_top_on_the_structures_mesh": 0.0, "parting_C4–H5_Å": 1.87, "bonded": "C to 1 Ni; C to 2 Ni; H to 1 Ni"}, "after": {"eV_against_the_top_on_the_structures_mesh": -0.18, "parting_C4–H5_Å": 2.58, "bonded": "C to 1 Ni; C to 2 Ni and 1 Si; H to 1 Ni and 1 Si"}}, "at_the_top": {"bonds_to_the_slab_Å": {"C1–Ni(s)": [2.06], "C4–Ni(s)": [1.97, 2.21], "H5–Ni(s)": [1.48]}, "own_bonds_Å": {"C1–H2": 1.1, "C1–H3": 1.09, "C1–C4": 1.41, "C4–C6": 1.51, "C6–H7": 1.1, "C6–H8": 1.1, "C6–H9": 1.1}, "bader_charge_e": -0.3, "bader_charges_e": {"C1": -0.13, "H2": 0.03, "H3": 0.03, "C4": -0.22, "H5": -0.07, "C6": 0.03, "H7": 0.01, "H8": 0.01, "H9": 0.02}, "work_function_eV": {"clean": 4.95, "with_it": 4.58}, "d_band_centre_of_the_bonded_atoms_when_clean_eV": -1.33, "largest_move_of_a_slab_atom_Å": 0.41, "wavenumbers_cm-1": "404i 93 134 188 223 253 313 360 432 470 734 882 906 962 988 1112 1285 1344 1404 1424 1441 1933 2912 2973 2983 2990 3073", "structure_Å": "C1 0.00 0.00 1.78; H2 0.61 -0.34 2.62; H3 -0.91 -0.58 1.61; C4 0.07 1.35 1.40; H5 -1.67 2.01 1.48; C6 0.93 2.28 2.23; H7 1.32 3.14 1.66; H8 1.77 1.74 2.69; H9 0.30 2.69 3.04; Ni(s) 1.18 -0.03 0.08; Ni(s) -1.17 2.18 0.11"}}, "notes": ["No barrier was sought between the gas and its adsorbed state."], "run_times": ["a search for a fragment's poses with the learned potential PET-MAD (81 atoms): 668 s on 16 vCPUs (AMD EPYC).", "a search for a step's saddles with the learned potential PET-MAD (81 atoms): 1,235 s on 16 vCPUs (AMD EPYC).", "rev-vdW-DF2 search for a saddle and its ends in our DFT code, with the learned potential PET-MAD choosing the steps (81 atoms): 632 s on 16 vCPUs (AMD EPYC).", "rev-vdW-DF2 relaxation of a slab in our DFT code (72 atoms): 23 s on 16 vCPUs (AMD EPYC).", "rev-vdW-DF2 single point on a slab in our DFT code, with a search for lower electronic states, 3 runs (72 to 81 atoms): 21 to 361 s each on 16 vCPUs (AMD EPYC, Intel Xeon).", "r²SCAN+rVV10 single point on a slab in our DFT code, with a search for lower electronic states, 2 runs (72 to 81 atoms): 89 to 126 s each on 16 vCPUs (AMD EPYC).", "optB88-vdW single point on a slab in our DFT code, with a search for lower electronic states, 2 runs (72 to 81 atoms): 32 to 53 s each on 16 vCPUs (AMD EPYC).", "RPBE single point on a slab in our DFT code, with a search for lower electronic states, 2 runs (72 to 81 atoms): 26 to 75 s each on 16 vCPUs (AMD EPYC, Intel Xeon).", "searches for saddles and their ends with a learned potential, and not DFT (81 atoms): 32 s on one shared H100.", "rev-vdW-DF2 force constants of an adsorbate by finite differences in our DFT code, 2 runs (81 atoms): 406 to 891 s each on 16 vCPUs (AMD EPYC, Intel Xeon)."]}